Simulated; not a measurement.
{"formula": "Co2NiSi2", "space_group": "Pmma", "property": "magnetic ordering temperature, exchange couplings and magnons", "method": {"name": "r²SCAN linear response, with a classical Monte Carlo", "program": "The DFT code and UppASD 6.0.2"}, "notes": ["The spins are turned slightly, with all the electrons free to relax, and the energy is mapped on E = −Σ J e·e over pairs of unit vectors, so a positive J favours parallel spins.", "The Curie–Weiss temperature is much rougher than an ordering temperature, and can have the wrong sign where couplings compete.", "A coupling's neighbours are the number of such pairs that an atom of its first site has, on average.", "An element's sites are numbered as they come in the structure.", "The remaining notes are on the crystal's structure and ground state.", "r²SCAN puts the magnetic metals Cr, Fe and Co too low in energy beside many of their compounds, so one that has been made can seem unstable, most of all where that element is among its competing phases."], "caution": "Some of these results are doubtful; see the notes after them.", "structure": {"cell": {"a": 4.808, "b": 3.676, "c": 6.396}, "sites": [["Co", "2a", 0, 0, 0], ["Co", "2e", 0.25, 0, 0.3353], ["Ni", "2d", 0, 0.5, 0.5], ["Si", "2e", 0.25, 0, 0.6899], ["Si", "2f", 0.25, 0.5, 0.1282]], "relaxed_in": "r²SCAN", "starting_structure": "a calculated one from the Open Quantum Materials Database"}, "values": {"curie_temperature_K": 56, "mean_field_temperature_K": 65, "curie_weiss_temperature_K": 65, "model_keeps_the_order": true, "magnon_bandwidth_meV": 91, "mean_spins_with_what_they_induce_μB": {"Co2": 0.54}, "chief_couplings": [{"pair": "Co2–Co2", "distance_Å": 3.2, "neighbours": 2, "J_meV": 2.75}, {"pair": "Co2–Co2", "distance_Å": 3.68, "neighbours": 2, "J_meV": 1.36}, {"pair": "Co2–Co2", "distance_Å": 4.81, "neighbours": 2, "J_meV": 0.42}, {"pair": "Co2–Co2", "distance_Å": 4.87, "neighbours": 4, "J_meV": 0.2}, {"pair": "Co2–Co2", "distance_Å": 4.92, "neighbours": 2, "J_meV": 0.81}, {"pair": "Co2–Co2", "distance_Å": 6.4, "neighbours": 2, "J_meV": 0.32}, {"pair": "Co2–Co2", "distance_Å": 8.0, "neighbours": 4, "J_meV": 0.36}]}, "ground_state": {"method": "r²SCAN", "program": "dft", "energy_above_hull_meV_per_atom": 89, "magnetic_order": "ferromagnetic"}, "notes_on_the_results": {"notes": ["In this calculation it is a metal. The moment on Co1 (0.12 μB) counts as induced, and not as a spin. Induced moments are by Hirshfeld's partitioning.", "All of one atom's couplings add up to: Co2 +16.8 meV. The model fades them out between 12 and 24 Å, and each sum is of the faded ones, though the chief couplings are given whole.", "In the model this order is stable against every small turn, so no spiral, canting or other order lies lower.", "Moments this small change their size as they turn, which the model leaves out, so the temperatures may be wrong by a factor of two or more.", "The magnons are from linear spin-wave theory without anisotropy, and the stiffness D of ħω = Dq² is 444 meV Å², the geometric mean of three principal values that run from 360 to 540. That is an exchange stiffness A of 1.7 pJ/m. But the long waves depend too much on distant couplings for that to be given as a value. The higher magnons would be broadened by the electrons' spin flips. The model holds these small moments at a fixed size, so its magnons may be far off.", "The response is on a k-mesh of 768 points, with a smearing of 0.1 eV.", "A metal's distant couplings converge slowly. In our test on 142 metals of up to 16 atoms, by the force theorem, a k-mesh 1.5 times as fine, with the couplings faded out by 36 Å, changed the mean-field temperature by a median 1%. It changed those stiffnesses and magnon speeds that we would give as values by a median 3%, and one in ten by over 14%, and it reversed the order's stability against small turns in 9 of the metals.", "The remaining notes are on the crystal's structure and ground state.", "DFT often gives a metal weak moments that the real one lacks, so this one's may not be real."]}, "run_times": {"this_property": ["r²SCAN single point (10 atoms, 120 k-points, spin-polarised, light settings): 15 s on 4 vCPUs (Intel Xeon).", "r²SCAN single point with exchange couplings (10 atoms, 768 k-points, spin-polarised): 11 min on 8 vCPUs (Intel Xeon).", "UppASD, classical Heisenberg Monte Carlo temperature scan with the model's ground state and spin waves (2 spins and 1,002 couplings per cell, supercells of some thousands of spins): 7.6 min on 2 vCPUs (AMD EPYC).", "Together these used 1.8 vCPU-hours."]}}